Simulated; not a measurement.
{"material": "A free film of polar orthorhombic (Pca2₁) HfO2 with (011) faces, 12 layers of cations thick, at its crystal's own lattice, with 1 × (OH⁻ added on the polarisation's positive face and H⁺ added on its negative one) in the cell", "series": ["A free film of polar orthorhombic (Pca2₁) HfO2 with (011) faces, at its crystal's own lattice, with 1 × (OH⁻ added on the polarisation's positive face and H⁺ added on its negative one) in the cell. What changes is the thickness.", "A free film of polar orthorhombic (Pca2₁) HfO2 with (011) faces, 12 layers of cations thick, at its crystal's own lattice. What changes is what cancels the polarisation's bound charge.", "A free film of a compound in the phase polar orthorhombic (Pca2₁) with (011) faces, 12 layers of cations thick, at its crystal's own lattice, with 1 × (OH⁻ added on the polarisation's positive face and H⁺ added on its negative one) in the cell. What changes is the compound."], "method": "Plane-wave PAW DFT in VASP 6.6.1, with static nuclei and a 600 eV cutoff, on a neutral periodic film of Hf24O49H2 with 14 Å of vacuum and a dipole correction. It was cut from the crystal's r²SCAN+rVV10 structure (indexed on a cell of 5.225, 5.015 and 5.038 Å at 90.0°, 90.0° and 90.0°), with a face of 5.225 × 7.108 Å at 90.0°. Energies are on a 2×1 k-mesh that is shifted off Γ. Levels are on a 2×2 one with Γ, which can miss a band's edge, and so are HSE06's energies, as differences from r²SCAN+rVV10's. One-shot HSE06 is HSE06's energy and levels on r²SCAN+rVV10's orbitals, without self-consistency. There is no vibrational energy, substrate or electrode. The learned potential PET-MAD, with an electrostatic term of ours, relaxed 792 arrangements of a face on 1 cut of the crystal, with the inside held, and then 34 whole films. It also relaxed 2 starts made from the forms that like films take at another thickness or strain, in a smaller cell or in a like compound. With steps from PET-MAD, r²SCAN+rVV10 relaxed 3 structures, and this is the lowest that keeps the phase. The others ended +0.01 and +0.22 eV from it. No larger cell was searched, and no other phase unless this film or a like one fell into it. Every atom was free, with no symmetry. The other functionals' values are single points on that structure and on its crystal's. By our own marks, a film keeps its phase if at most a twentieth of its middle layers' bonds break, as few are new, and as vectors they lie within 0.35 Å of the crystal's on average. A bond that moves by over 1.2 Å counts as broken.", "known_errors": ["We have no measured energy for this sort of ending.", "The crystals' ionisation energies in HSE06, one-shot or self-consistent, against 9 from photoemission on oxides and GaN: 7% off on average (our mark is 10%), and 3 are too large in size; the changes between them are 71% off (mark 50%), and 24 of 27 go the right way. This missed our marks.", "A search with twice the effort, from another seed, found a lower form, by over 0.02 J/m², in 3 of 34 films with an ending or moved ions that keep their phase. The largest gain was 0.09 J/m², or 8% of their mean surface energy.", "The records give the forms so found, but a film with no such start may have missed as much.", "With hydrogen on the faces, the levels depend on which of several nearly tied arrangements is lowest. In 33 of our first 94 watered films with several forms, those within 0.1 eV of each other differed by over 0.5 eV in the vacuum's step, and by up to 1.9 eV, or 30% of an ionisation energy.", "In PBEsol, Quantum ESPRESSO's energies for each area differ from VASP's by 1.1% on average, in 82 of our bare films.", "On average over the 348 of our bare HfO2 films that had both, one-shot HSE06 differs from self-consistent HSE06 by 0.3% in the energy for each area, +0.05 eV (+0.6%) in the ionisation energy and +0.13 eV (+2.5%) in the gap.", "Another code, our DFT code, with its own PAW files, puts the polar, antipolar and tetragonal crystals' r²SCAN+rVV10 energies over the monoclinic's within 2.1 meV per cation of VASP's, and within 3.5%."], "doubts": ["Some of these results are doubtful; see the notes after them."], "thickness_at_the_crystal's_density_nm": 2.13, "r²SCAN+rVV10_phase": "Of the 81 bonds that its middle has as cut, it has broken 0, and it has made 0 new. As vectors they lie 0.03 Å from the crystal's. The coordination there is 6.8. So it keeps its phase.", "energies": {"about": "The film's energy over that of its crystal and the gases, for the area of its two faces, so it's their mean. The cell takes up 1 H2O, as free molecules at 0 K.", "surface_energy_J_per_m2": {"r²SCAN+rVV10": 1.478, "r²SCAN": 1.246, "PBEsol": 1.15, "LDA": 1.311, "one-shot HSE06": 1.137, "spread_as_percent_of_the_main_value": 23}, "the_compound's_usual_phase": "monoclinic (P2₁/c)", "the_film's_energy_over_that_phase's_crystal_and_the_gases_meV_per_cation": {"r²SCAN+rVV10": 330.3, "r²SCAN": 302.3, "PBEsol": 282.1, "LDA": 301.8, "one-shot HSE06": 291.6}, "its_own_crystal's_part_of_that_meV_per_cation": {"r²SCAN+rVV10": 44.8, "r²SCAN": 61.7, "PBEsol": 60.0, "LDA": 48.6, "one-shot HSE06": 71.9}, "energy_of_the_change_from_the_bare_film_eV": {"for": "each pair of charges", "r²SCAN+rVV10": -3.894, "r²SCAN": -3.701, "PBEsol": -3.556, "LDA": -3.876, "one-shot HSE06": -3.414, "methods_agree_on_the_sign": "yes"}}, "r²SCAN+rVV10_stress": {"about": "The film's stress beyond its crystal's, as the mean of its two faces. It's positive where a face would shrink, and x is along the cell's first axis.", "surface_stress_N_per_m": {"xx": -0.14, "yy": 4.18, "xy": 0.11}}, "r²SCAN+rVV10_polarisation": {"the_crystal's_bound_charge_by_formal_charges": "0.91 e on each face of the cell (39 μC/cm²), positive on the bottom", "opposite_charge_of_the_moved_ions_e": 1, "cations'_mean_shift_against_the_anions_along_x_y_and_the_normal_A": {"in_the_crystal": [0.0, 0.204, -0.203], "in_the_film's_middle": [-0.002, 0.202, -0.218]}, "about_that_shift": "The film's is the crystal's, plus the mean change in each middle cation's offset from the centre of the 8 anions that are its nearest in the unstrained crystal.", "that_shift_in_the_middle_along_the_crystal's_as_percent_of_it": 103}, "levels_eV": {"the_top's_vacuum_over_the_bottom's": {"r²SCAN+rVV10": -1.48, "r²SCAN": -1.5, "PBEsol": -1.31, "LDA": -1.24}, "about_the_edges": "Against the vacuum beside each face. The film's own edges are its last filled and first empty levels, wherever in the film they lie. The crystal's edges are those of the bulk, placed by the mean potential at the middle layers' cations, so they leave out surface states and confinement.", "the_film's_own_edges": {"r²SCAN+rVV10": {"top": {"ionisation_energy": 5.48, "electron_affinity": 1.57}, "bottom": {"ionisation_energy": 6.97, "electron_affinity": 3.06}, "gap": 3.91}, "one-shot HSE06": {"top": {"ionisation_energy": 6.23, "electron_affinity": 1.23}, "bottom": {"ionisation_energy": 7.72, "electron_affinity": 2.72}, "gap": 5.0}}, "the_crystal's_edges": {"r²SCAN+rVV10": {"top": {"ionisation_energy": 6.09, "electron_affinity": 1.08}, "bottom": {"ionisation_energy": 7.58, "electron_affinity": 2.57}, "gap": 5.01}, "one-shot HSE06": {"top": {"ionisation_energy": 6.84, "electron_affinity": 0.57}, "bottom": {"ionisation_energy": 8.33, "electron_affinity": 2.06}, "gap": 6.27}}, "change_in_the_crystal's_ionisation_energy_from_the_bare_film_as_the_faces'_mean": {"r²SCAN+rVV10": 0.39, "one-shot HSE06": 0.4, "methods_agree_on_the_sign": "yes"}}, "r²SCAN+rVV10_structure": {"about": "Coordinations are Hoppe's effective ones, with their weighted bond lengths. An anion's charge is Bader's, with its hydrogens'. A face's anions are those down to 1.2 Å under its outer layer of cations.", "space_group_within_0.05_A": "P1", "its_cut_leaves_two_like_faces": false, "the_crystal": {"coordination": 6.8, "bond_A": 2.131, "bader_charge_e": 2.66, "anions": ["4 O on 3 cations at 2.10 Å, -1.32 e", "4 O on 4 cations at 2.17 Å, -1.34 e"]}, "layers_of_cations_from_the_top": {"coordination": [5.3, 6.9, 6.7, 6.8, 6.8, 6.8, 6.8, 6.8, 6.7, 6.8, 6.5, 5.6], "bond_A": [2.08, 2.137, 2.13, 2.13, 2.131, 2.131, 2.131, 2.132, 2.131, 2.134, 2.126, 2.075], "bader_charge_e": [2.61, 2.67, 2.66, 2.66, 2.66, 2.66, 2.66, 2.66, 2.66, 2.66, 2.64, 2.61]}, "spacings_between_them_A": [1.606, 1.855, 1.752, 1.791, 1.769, 1.784, 1.761, 1.807, 1.726, 1.967, 1.382], "their_changes_from_the_crystal's_percent": [-9.6, 4.4, -1.4, 0.8, -0.4, 0.4, -0.9, 1.7, -2.9, 10.7, -22.2], "each_face's_anions_and_any_foreign_ones_inside": {"top": ["1 O on 2 cations at 2.05 Å, -1.31 e", "3 O on 3 cations at 2.11 Å, -1.31 e", "1 OH on 2 cations at 2.19 Å, -0.71 e"], "bottom": ["1 O on 2 cations at 1.98 Å, -1.26 e", "3 O on 3 cations at 2.09 Å, -1.29 e", "1 OH on 1 cation at 1.93 Å, -0.63 e"]}, "cell_A": [[5.225, 0.0, 0.0], [0.0, 7.108, 0.0], [0.0, 0.0, 36.8]], "fractional_positions": {"H": "0.0104 0.9016 0.8099; 0.0616 0.8624 0.1901", "O": "0.4016 0.9689 0.8080; 0.2707 0.4946 0.7950; 0.8782 0.8730 0.7923; 0.7368 0.4504 0.7872; 0.1277 0.2059 0.7585; 0.2322 0.7483 0.7456; 0.6326 0.1352 0.7439; 0.7287 0.7124 0.7376; 0.3612 0.4592 0.7119; 0.8645 0.3915 0.6984; 0.2625 0.0003 0.6972; 0.7603 0.9581 0.6883; 0.1274 0.7123 0.6626; 0.2337 0.2526 0.6488; 0.6270 0.6351 0.6486; 0.7347 0.2139 0.6409; 0.3690 0.9622 0.6147; 0.2629 0.5036 0.6006; 0.8664 0.8897 0.6004; 0.7635 0.4635 0.5926; 0.1290 0.2130 0.5665; 0.2345 0.7552 0.5523; 0.6296 0.1405 0.5521; 0.7347 0.7143 0.5441; 0.3683 0.4643 0.5182; 0.8670 0.3916 0.5040; 0.2627 0.0062 0.5039; 0.7630 0.9659 0.4958; 0.1278 0.7149 0.4703; 0.2346 0.2576 0.4556; 0.6308 0.6447 0.4555; 0.7361 0.2159 0.4476; 0.3731 0.9645 0.4229; 0.2666 0.5117 0.4074; 0.8751 0.8918 0.4066; 0.7590 0.4685 0.3997; 0.1277 0.2178 0.3749; 0.6181 0.1311 0.3592; 0.2435 0.7640 0.3578; 0.7416 0.7180 0.3498; 0.8523 0.3748 0.3185; 0.3152 0.4728 0.3169; 0.2506 0.0211 0.3087; 0.7518 0.9725 0.2995; 0.6778 0.6173 0.2692; 0.1703 0.7379 0.2682; 0.2591 0.2566 0.2573; 0.7722 0.2442 0.2552; 0.9971 0.9523 0.2071", "Hf": "0.4545 0.2299 0.7872; 0.5165 0.7145 0.7854; 0.0167 0.4868 0.7478; 0.9654 0.9674 0.7376; 0.4608 0.7342 0.6939; 0.5303 0.2267 0.6906; 0.0314 0.9914 0.6459; 0.9652 0.4726 0.6435; 0.4659 0.2423 0.5978; 0.5310 0.7239 0.5942; 0.0320 0.4935 0.5498; 0.9657 0.9755 0.5460; 0.4659 0.7444 0.5011; 0.5306 0.2262 0.4977; 0.0316 0.9950 0.4529; 0.9647 0.4777 0.4502; 0.4675 0.2410 0.4046; 0.5363 0.7341 0.4004; 0.0350 0.5057 0.3599; 0.9622 0.9877 0.3512; 0.4696 0.7516 0.3050; 0.5286 0.2330 0.2992; 0.0052 0.4738 0.2714; 0.0269 0.0221 0.2577"}}, "notes_on_the_results": {"doubts": ["The bare film that its change counts from is only metastable, 0.36 J/m² over one that has left the phase, in r²SCAN+rVV10."]}, "run_times": ["a crystal's r²SCAN+rVV10 relaxation in VASP, with steps from PET-MAD (12 atoms): 430 s on 8 vCPUs (AMD EPYC).", "a search of the faces with the learned potential PET-MAD, 5 runs (72 to 75 atoms): 330 to 968 s each on 16 vCPUs (AMD EPYC, Intel Xeon).", "a film's r²SCAN+rVV10 relaxation in VASP, with steps from PET-MAD, 13 runs (72 to 75 atoms): 694 to 4,775 s each on 16 vCPUs (AMD EPYC, Intel Xeon).", "relaxations with the learned potential PET-MAD, 4 runs (72 to 75 atoms): 40 to 126 s each on 8 vCPUs (AMD EPYC).", "a film's single points in VASP, in r²SCAN+rVV10, r²SCAN, PBEsol and the LDA, with Bader's charges by critic2, 2 runs (72 to 75 atoms): 1,540 to 2,604 s each on 16 vCPUs (AMD EPYC, Intel Xeon).", "a film's one-shot HSE06 single point in VASP, after one in r²SCAN+rVV10 (75 atoms): 1,045 s on 32 vCPUs (AMD EPYC).", "a crystal's single points in VASP, in r²SCAN+rVV10, r²SCAN, PBEsol and the LDA, with Bader's charges by critic2, 2 runs (12 atoms): 138 to 257 s each on 8 vCPUs (AMD EPYC, Intel Xeon).", "a crystal's one-shot HSE06 single point in VASP, after one in r²SCAN+rVV10, 3 runs (12 atoms): 124 to 135 s each on 8 vCPUs (AMD EPYC, Intel Xeon).", "a crystal's r²SCAN+rVV10 relaxation in VASP, with steps from PET-MAD (12 atoms): 473 s on 16 vCPUs (AMD EPYC).", "a crystal's single points in VASP, in r²SCAN+rVV10, r²SCAN, PBEsol and the LDA, with Bader's charges by critic2 (12 atoms): 176 s on 16 vCPUs (AMD EPYC).", "a film's one-shot HSE06 single point in VASP, after one in r²SCAN+rVV10 (72 atoms): 1,988 s on 16 vCPUs (AMD EPYC).", "a molecule's r²SCAN+rVV10 relaxation in VASP, and its single points in the other functionals (3 atoms): 457 s on 16 vCPUs (AMD EPYC)."]}